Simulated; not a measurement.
{"formula": "Ti3InN", "space_group": "Cmcm", "property": "relaxed structure and formation energy", "method": {"name": "r²SCAN", "program": "dft", "known_error": "On compounds other than oxides and halides in our tests, it missed measured formation enthalpies by 0.06 eV per atom and volumes by 1.6% on average. Its competing phases and elements may have used one too. Put on one zero, their energies agreed within 0.13 meV per atom in nine of ten, but about one magnetic run in fifty ended in another state."}, "notes": ["A learned potential took the relaxation's first steps, and DFT finished it. No distortion of lower symmetry was looked for, except any that an order of spins or orbitals brings, so the crystal may be unstable against one.", "The hull is built from a list of measured and predicted phases of these elements, in the same method. Most of those were relaxed by a learned potential and then loosely by DFT, which in a few left the potential's cell as it was.", "In our tests the cohesive energies of 22 transition metals missed by 0.4 eV per atom on average, and a compound carries its elements' errors in proportion.", "The states at the Fermi level are averaged over about 0.1 eV.", "A label such as Ti1 counts that element's sites, in the structure's order.", "The formation energy is relative to ω-Ti (lower in r²SCAN than its usual form), tetragonal In and N₂ molecules."], "values": {"formation_energy_eV_per_atom": -1.004, "energy_above_hull_meV_per_atom": 0, "cohesive_energy_eV_per_atom": 5.25, "band_gap_eV": 0.0, "states_at_fermi_level_per_eV_per_atom": 0.66, "unenhanced_sommerfeld_coefficient_mJ_per_K2_per_mol_of_atoms": 1.57, "density_g_per_cm3": 6.03, "volume_Å3_per_atom": 15.0, "magnetic_order": "none", "dimensions_of_bonding": 3, "is_polar": false, "nearest_neighbours_Å": {"Ti–N": 2.05, "Ti–In": 2.83}, "neighbours": {"Ti1": "2 N at 2.16 Å (164° apart), 10 Ti (4 at 2.91, 4 at 3.04 and 2 at 3.10 Å) and 3 In (2 at 2.92 and 1 at 3.20 Å)", "Ti2": "2 N at 2.05 Å (98° apart), 9 Ti at 2.69 to 3.46 Å and 3 In (1 at 2.83 and 2 at 2.88 Å)", "In": "9 Ti at 2.83 to 3.20 Å and 2 In at 3.10 Å", "N": "6 Ti (4 at 2.05 and 2 at 2.16 Å) [NTi₆ octahedron, angles 82 to 98°]"}, "lowest_mixture_of_other_formulas": [{"formula": "Ti6In2N", "space_group": "P-3m1", "share_of_atoms": 0.45, "formation_energy_eV_per_atom": -0.662, "structure_is_by_analogy": true}, {"formula": "Ti2InN", "space_group": "P6_3/mmc", "share_of_atoms": 0.4, "formation_energy_eV_per_atom": -1.21, "structure_is_from": "the Materials Project"}, {"formula": "Ti2N", "space_group": "P4_2/mnm", "share_of_atoms": 0.15, "formation_energy_eV_per_atom": -1.458, "structure_is_from": "the Materials Project"}], "energy_above_that_mixture_meV_per_atom": -4}, "measured": ["Measured on Ti3InN (cubic, Pm-3m): density 6.15 g/cm³ (X-ray density)."], "structure": {"cell": {"a": 3.098, "b": 11.34, "c": 8.536}, "sites": [["Ti", "4c", 0, 0.0271, 0.25], ["Ti", "8f", 0, 0.3843, 0.0333], ["In", "4c", 0, 0.7453, 0.25], ["N", "4a", 0, 0, 0]], "relaxed_in": "r²SCAN", "before_relaxation": {"source": "a calculated one from the Open Quantum Materials Database", "space_group": "Cmcm", "cell": {"a": 3.108, "b": 11.373, "c": 8.554}, "sites": [["Ti", "4c", 0, 0.0261, 0.25], ["Ti", "8f", 0, 0.3844, 0.0331], ["In", "4c", 0, 0.7453, 0.25], ["N", "4a", 0, 0, 0]]}}, "notes_on_the_results": {"notes": ["Another structure of this formula, one from the Materials Project in space group Pm-3m, lies 33 meV per atom above the crystal.", "The relaxed crystal is itself among the listed phases, one from OQMD.", "No lower state came from starting with parallel or opposed spins."]}, "run_times": {"relaxation_and_ground_state": ["r²SCAN single point, 9 runs (10 atoms): from 9 s (240 k-points, light settings) to 26 s (240 k-points, spin-polarised, light settings) on 4 vCPUs, summing to 2.8 min.", "r²SCAN single point, 3 runs (spin-polarised, light settings): from 12 s to 22 s (both of those: 20 atoms, 120 k-points) on 16 vCPUs (AMD EPYC), summing to 47 s.", "r²SCAN relaxation, 2 runs (10 atoms): 12 s (288 k-points, 6 steps) and 12 s (648 k-points, 4 steps) on 16 vCPUs (AMD EPYC).", "r²SCAN single point with band energies (10 atoms, 320 k-points, bands at 286 k-points): 12 s on 16 vCPUs (AMD EPYC).", "Together these used 33 vCPU-minutes."]}}